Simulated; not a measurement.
{"formula": "Ho3CuGeS7", "space_group": "P6_3", "property": "band gap", "method": {"name": "HSE06, without phonons or spin–orbit coupling", "program": "our DFT code", "known_error": "In our tests on 80 compounds of Cu or Ag, HSE06 missed the measured gap by 0.35 eV on average, and was usually too narrow."}, "notes": ["HSE06's band edges were sought on its k-mesh, at points where the ground state's bands lie at or near their edges, and where its own levels pointed to a narrower gap. So a place that symmetry doesn't fix is usually taken from those bands, and is only rough.", "Real 4f levels can lie within the gap, and absorb light below it.", "Coordinates of k are in the reciprocal axes of the conventional cell.", "The remaining notes are on the crystal's structure and ground state.", "Ho is calculated as trivalent, with its 4f electrons held in the core, so their moment and levels are left out. Its PAW file is pslibrary's, regenerated with an added f projector that was set by agreement with VASP."], "structure": {"cell": {"a": 9.761, "c": 5.861}, "sites": [["Ho", "6c", 0.1385, 0.3588, 0], ["Cu", "2a", 0, 0, 0.4235], ["Ge", "2b", "1/3", "2/3", 0.5808], ["S", "2b", "1/3", "2/3", 0.2062], ["S", "6c", 0.0971, 0.5751, 0.7412], ["S", "6c", 0.1042, 0.2598, 0.4477]], "relaxed_in": "r²SCAN", "starting_structure": "a calculated one from the Materials Project"}, "values": {"band_gap_eV": 2.81, "gap_type": "direct", "valence_top_at": "near k = (0, 0, 0.33)", "conduction_bottom_at": "near k = (0, 0, 0.33)", "least_direct_gap_eV": 2.81}, "ground_state": {"method": "r²SCAN", "program": "our DFT code", "energy_above_hull_meV_per_atom": 0, "band_gap_eV": 2.09, "magnetic_order_without_4f_moments": "none"}, "run_times": {"this_property": ["Our DFT code, HSE06 single point with band energies (24 atoms, 36 k-points, bands at 3 k-points): 5.4 min on 16 vCPUs (AMD EPYC)."]}}